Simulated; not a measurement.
{"formula": "ZrFe4Ge6", "space_group": "I-42m", "property": "magnetic ordering temperature, exchange couplings and magnons", "method": {"name": "r²SCAN linear response, with a classical Monte Carlo", "program": "The DFT code and UppASD 6.0.2"}, "notes": ["The spins are turned slightly, with all the electrons free to relax, and the energy is mapped on E = −Σ J e·e over pairs of unit vectors, so a positive J favours parallel spins.", "The Curie–Weiss temperature is much rougher than an ordering temperature, and can have the wrong sign where couplings compete.", "A coupling's neighbours are the number of such pairs that an atom of its first site has, on average.", "The remaining notes are on the crystal's structure and ground state.", "r²SCAN puts the magnetic metals Cr, Fe and Co too low in energy beside many of their compounds, so one that has been made can seem unstable, most of all where that element is among its competing phases.", "r²SCAN can give a metal moments that are too large, or that the real one lacks, and can choose the wrong order."], "caution": "Some of these results are doubtful; see the notes after them.", "values": {"neel_temperature_K": 145, "mean_field_temperature_K": 278, "curie_weiss_temperature_K": -1060, "model_keeps_the_order": true, "magnon_bandwidth_meV": 184, "fastest_magnon_speed_km_per_s": 97, "mean_spins_by_hirshfeld_partitioning_μB": {"Fe": 1.05}, "chief_couplings": [{"pair": "Fe–Fe", "distance_Å": 2.52, "neighbours": 2, "spins": "half opposed", "J_meV": -14.3}, {"pair": "Fe–Fe", "distance_Å": 2.97, "neighbours": 1, "spins": "opposed", "J_meV": -23.2}, {"pair": "Fe–Fe", "distance_Å": 4.25, "neighbours": 2, "spins": "half opposed", "J_meV": -11.9}, {"pair": "Fe–Fe", "distance_Å": 4.36, "neighbours": 4, "spins": "half opposed", "J_meV": -9.7}, {"pair": "Fe–Fe", "distance_Å": 4.55, "neighbours": 2, "spins": "opposed", "J_meV": -21.0}, {"pair": "Fe–Fe", "distance_Å": 5.68, "neighbours": 1, "spins": "opposed", "J_meV": -11.7}, {"pair": "Fe–Fe", "distance_Å": 6.13, "neighbours": 12, "spins": "parallel", "J_meV": {"from": -4.2, "to": -0.5}}]}, "structure": {"cell": {"a": 6.119, "c": 8.693}, "sites": [["Zr", "2a", 0, 0, 0], ["Fe", "8i", 0.1718, 0.1718, 0.4199], ["Ge", "4c", 0, 0.5, 0], ["Ge", "8i", 0.1779, 0.1779, 0.706]], "relaxed_in": "r²SCAN", "starting_structure": "a calculated one from the Alexandria database"}, "ground_state": {"method": "r²SCAN", "program": "dft", "energy_above_hull_meV_per_atom": 160, "magnetic_order": "antiferromagnetic"}, "notes_on_the_results": {"notes": ["The state that began with all its spins parallel has lost its moments, and lies 16 meV per spin above this order in r²SCAN, which is far less than parallel spins do in the model. So its spins don't follow the model, and none of these values can be relied on.", "In this calculation it is a metal. The spins of Fe are given the atoms' own moments, by Hirshfeld's partitioning, since the DFT code's figure for the moment that turns with each is much smaller, or of the other sign. The magnons depend on that choice, and are rough.", "All of one atom's couplings add up to: Fe +68.7 meV. In such a sum each counts as positive where it favours this order. The model fades them out between 12 and 24 Å, and each sum is of the faded ones, though the chief couplings are given whole. Couplings that aren't listed change these sums markedly. Pairs that the crystal's symmetry relates have different couplings in this order, which no Heisenberg model on a rigid lattice would give. The couplings are therefore averaged, and then add up to: Fe +72.0 meV. In the model, parallel spins lie 173 meV per spin above this order, with the structure held.", "In the model this order is stable against every small turn, so no spiral, canting or other order lies lower. That is for the averaged couplings. With those that were calculated, a small turn lowers this order's energy. But the DFT code, with all the couplings that its k-mesh gives and none faded out, warned that the order is unstable. So it is doubtful that the order holds, though the model keeps it.", "Moments this small change their size as they turn, which the model leaves out, so the temperatures may be wrong by a factor of two or more. Couplings that oppose this order cancel 59% of those that favour it. The Monte Carlo's figure is sensitive to errors in that share.", "The magnons are from linear spin-wave theory without anisotropy. The lowest branch's long waves travel at up to 48 km/s. Another branch, with little or no gap, reaches 97 km/s, by the same theory in our own scripts. The second is taken as the magnons' speed. The higher magnons would be broadened by the electrons' spin flips. The model holds these small moments at a fixed size, so its magnons may be far off.", "The response is on a k-mesh of 512 points, with a smearing of 0.1 eV. The DFT code warned that this smearing is too wide for a gap on that mesh, so the couplings may be far from those at 0 K.", "A metal's distant couplings converge slowly. In our test on 142 metals of up to 16 atoms, by the force theorem, a k-mesh 1.5 times as fine, with the couplings faded out by 36 Å, changed the mean-field temperature by a median 1%. It changed those stiffnesses and magnon speeds that we would give as values by a median 3%, and one in ten by over 14%, and it reversed the order's stability against small turns in 9 of the metals.", "The remaining notes are on the crystal's structure and ground state.", "In its magnetic order, a distortion shifts atoms by up to 0.02 Å, which is averaged out in the structure that is given."]}, "run_times": {"this_property": ["r²SCAN single point (11 atoms, 5×5×5 k-mesh, spin-polarised, light settings): 39 s on 4 vCPUs (AMD EPYC).", "r²SCAN single point with exchange couplings (11 atoms, 8×8×8 k-mesh, spin-polarised): 17 min on 16 vCPUs (Intel Xeon).", "UppASD, classical Heisenberg Monte Carlo temperature scan with the model's ground state and spin waves (4 spins and 2,876 couplings per cell, supercells of some thousands of spins): 4.3 min on 4 vCPUs (AMD EPYC).", "Together these used 4.9 vCPU-hours."]}}